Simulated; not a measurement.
{"formula": "ZnNiAl4O8", "space_group": "R3m", "property": "lattice thermal conductivity", "of": {"temperature_K": 300}, "method": {"name": "the phonons' Boltzmann equation with three-phonon, four-phonon and isotope scattering but none by spins, and wave-like tunnelling between branches, on forces from r²SCAN+U", "program": "The DFT code, phono3py 4.13 and FourPhonon 1.3, with our own scripts for the force constants", "known_error": "In our test of r²SCAN near 300 K on 44 crystals that are bonded in three dimensions, it lay typically 13% above single crystals' measured values and 50% above polycrystals', and one in ten was off by a factor of 2. None of those was a metal or a magnet, or held hydrogen."}, "notes": ["The crystal is taken as perfectly ordered, and any mixing of its elements on one kind of site, as in a solid solution, would usually lower the conductivity, and greatly if their masses differ widely.", "The conductivity is a mean over directions, for the perfect lattice as it is at 0 K, whether or not that survives to this temperature.", "The force constants were fitted to the forces in 50 randomly displaced supercells, with Born charges found by perturbation theory with PBEsol+U, on the crystal as relaxed in that, with a U of 6.2 eV on Ni.", "The strongest bonds set the cubic forces' share, which says little of a loosely held atom.", "The carriers' medians are weighted by the heat that each mode carries, and that of the free path needn't be the product of the other two. These medians follow whichever modes still carry the heat, so more scattering can raise them.", "Branches are counted from the lowest at each wavevector.", "The phonons' mesh has 729 wavevectors, and a listed mode's share of the heat is that of all its equivalent wavevectors together. The modes nearest Γ also stand for the longer waves that the mesh misses, so their shares, and those of the lowest frequencies, depend on the mesh.", "Tunnelling between branches is in the conductivity, and is left out of the shares of the heat and of the medians.", "An element's sites are numbered in the order in which the structure lists them.", "The heat capacity and the diffusivity too are the vibrations' alone.", "Wavevectors q are in the reciprocal axes of the conventional cell.", "The remaining notes are on the crystal's structure and ground state.", "In our tests on oxides of divalent Mn or Ni, the gap in r²SCAN with a U was mostly too narrow, by up to 1.8 eV.", "r²SCAN+U can choose the wrong magnetic order, or give one to a crystal that really has none.", "With a U, an order of the d orbitals can distort a crystal far more than it really does."], "caution": "Some of these results are doubtful; see the notes after them.", "structure": {"cell": {"a": 5.697, "c": 14.111}, "sites": [["Zn", "3a", 0, 0, 0], ["Ni", "3a", 0, 0, 0.2532], ["Al", "3a", 0, 0, 0.625], ["Al", "9b", 0.1669, 0.8331, 0.4589], ["O", "3a", 0, 0, 0.3919], ["O", "3a", 0, 0, 0.861], ["O", "9b", 0.1477, 0.8523, 0.713], ["O", "9b", 0.1845, 0.8155, 0.2033]], "relaxed_in": "r²SCAN+U (U = 2.4 eV on Ni)", "starting_structure": "a calculated one, made by putting other elements into a structure from the Materials Project or the Crystallography Open Database and relaxing it with the learned potential PET-OMat"}, "values": {"conductivity_W_per_m_K": 5.3, "conductivity_by_axis_W_per_m_K": {"a": 5.8, "b": 5.8, "c": 4.3}, "isotopically_pure_conductivity_W_per_m_K": 5.3, "conductivity_in_100_nm_grains_W_per_m_K": 4.4, "conductivity_by_axis_within_one_100_nm_grain_W_per_m_K": {"a": 4.7, "b": 4.7, "c": 3.8}, "frequency_below_which_heat_is_carried_in_100_nm_grains_cm-1": {"50%": 138, "90%": 443}, "percent_of_heat_by_the_lowest_three_branches_in_100_nm_grains": 52, "lattice_thermal_diffusivity_mm2_per_s": 1.8, "isochoric_heat_capacity_MJ_per_m3_K": 3.0, "heat_carriers": {"median_free_path_nm": 7.4, "median_speed_km_per_s": 4.1, "median_lifetime_ps": 1.9, "percent_of_heat_capacity_that_carries_half_the_heat": 1.6}, "frequency_below_which_heat_is_carried_cm-1": {"50%": 116, "90%": 419}, "percent_of_heat_by_frequency_cm-1": {"0 to 100": 44, "100 to 200": 18, "200 to 300": 15, "300 to 400": 12, "400 to 500": 6, "500 to 600": 4, "over 600": 1}, "percent_of_heat_by_branch": {"1": 10, "2": 21, "3": 29, "4": 1, "5": 1, "6": 1, "7 to 42": 37}, "modes_that_carry_the_most_heat": [{"branch": 3, "at": "q = (1/9, 0, 0)", "equivalent_wavevectors": 6, "frequency_cm-1": 66, "speed_km_per_s": 8.6, "lifetime_ps": 17, "percent_of_heat": 12.0}, {"branch": 3, "at": "q = (0, 1/9, 1/3)", "equivalent_wavevectors": 6, "frequency_cm-1": 85, "speed_km_per_s": 7.5, "lifetime_ps": 6.1, "percent_of_heat": 3.1}, {"branch": 3, "at": "q = (0, 0, 1/3)", "equivalent_wavevectors": 2, "frequency_cm-1": 73, "speed_km_per_s": 9.0, "lifetime_ps": 8.3, "percent_of_heat": 2.6}, {"branch": 2, "at": "q = (1/9, 0, 0)", "equivalent_wavevectors": 6, "frequency_cm-1": 35, "speed_km_per_s": 4.6, "lifetime_ps": 12, "percent_of_heat": 2.5}, {"branch": 3, "at": "q = (1/9, 1/9, 0)", "equivalent_wavevectors": 6, "frequency_cm-1": 110, "speed_km_per_s": 7.3, "lifetime_ps": 5.8, "percent_of_heat": 2.4}, {"branch": 3, "at": "q = (1/9, 0, 1/3)", "equivalent_wavevectors": 6, "frequency_cm-1": 87, "speed_km_per_s": 7.3, "lifetime_ps": 4.0, "percent_of_heat": 1.9}, {"branch": 2, "at": "q = (0, 1/9, 1/3)", "equivalent_wavevectors": 6, "frequency_cm-1": 54, "speed_km_per_s": 5.0, "lifetime_ps": 8.1, "percent_of_heat": 1.8}, {"branch": 3, "at": "q = (1/9, 1/9, 1/3)", "equivalent_wavevectors": 12, "frequency_cm-1": 119, "speed_km_per_s": 6.7, "lifetime_ps": 2.7, "percent_of_heat": 1.8}], "heat_capacity_weighted_anharmonic_linewidth_percent_of_frequency": 2.4, "cubic_forces_at_classical_thermal_displacements_percent_of_harmonic": 14, "four_phonon_percent_of_heat_carrying_phonons_scattering": 5, "tunnelling_percent_of_conductivity": 14}, "ground_state": {"method": "r²SCAN+U", "program": "dft", "energy_above_hull_meV_per_atom": 31, "magnetic_order": "antiferromagnetic"}, "notes_on_the_results": {"notes": ["Those differ slightly, which adds to the error of any difference between the runs, and can by itself fail a check.", "The forces are those of the antiferromagnetic state that was calculated, at 0 K. Its spins or orbitals then have less symmetry than the crystal, so the fit averages the force constants over their domains, and misses the harmonic forces by 4.1%. Heat that the spins carry is left out, and so is their scattering of phonons. That scattering would lower the lattice's part, above all where the spins are disordered. In our test at 300 K, MnF₂, MnO and MnTe, and NiO and Fe₂O₃ with a U, came out at 0.7 to 1.4 times their measured conductivities, but Cr₂O₃ at 3.4 times.", "The conductivity would be 5% higher without four-phonon scattering, and 2% lower in the relaxation-time approximation.", "Our own correction for the longest sound waves, which phono3py's mesh samples poorly, gives 10% of the conductivity.", "The grains' walls are taken to scatter every phonon. The conductivity in grains includes 0.75 W/(m K) of tunnelling, which was calculated again with the walls' scattering added to the modes' widths. The values by axis within one grain include tunnelling.", "Tunnelling isn't calculated again for the mean values without four-phonon scattering and with one isotope of each element, but is held at 0.74 W/(m K).", "By the fitted force constants, the lowest optical mode at Γ is 194 cm⁻¹, moving the atoms mostly along c, with 63% of its kinetic energy on Zn and 29% on Ni; and the lowest mode of the waves that double the cell, at q = (0, 0, 3/2), is 63 cm⁻¹, moving the atoms mostly perpendicular to c, with 37% of its kinetic energy on O (13% on O4 and 12% on O1), 29% on Ni and 28% on Al (28% on Al2). A mode can be low because its atoms are heavy, so these shares needn't show which atom is held most loosely.", "A separate calculation of its harmonic spectrum, by frozen waves, found no imaginary mode at its own wavevectors.", "The remaining notes are on the crystal's structure and ground state.", "The crystal's structure is within 0.1 Å of space group F-43m.", "The crystal's relaxation began in space group F-43m with 14 atoms in the primitive cell, and didn't keep that symmetry."]}, "run_times": {"this_property": ["Drawing of randomly displaced supercells: 4 s on 4 vCPUs (Intel Xeon).", "r²SCAN+U single point, 43 runs (spin-polarised): from 2.4 min (84 atoms, 6 k-points) to 34 min (140 atoms, 6 k-points) on 4 vCPUs, summing to 8.4 h.", "r²SCAN+U single point, 4 runs (spin-polarised): from 2.6 min (112 atoms, 6 k-points) to 9.0 min (112 atoms, 2×2×2 k-mesh) on 16 vCPUs, summing to 22 min.", "r²SCAN+U single point (140 atoms, 6 k-points, spin-polarised): 15 s on one H100 GPU.", "r²SCAN+U single point, with its SCF unconverged, 4 runs (140 atoms, spin-polarised): from 7.0 min (4 k-points) to 23 min (6 k-points) on 16 vCPUs, summing to 67 min.", "r²SCAN+U single point, 3 runs (140 atoms, spin-polarised): from 42 min (4 k-points) to 57 min (6 k-points) on 32 vCPUs, summing to 2.5 h.", "r²SCAN+U single point, 2 runs (spin-polarised): 26 min (112 atoms, 6 k-points) and 29 min (84 atoms, 2×2×2 k-mesh) on 16 vCPUs (AMD EPYC).", "r²SCAN+U single point (140 atoms, 6 k-points, spin-polarised): 3.0 min on one H100 GPU.", "PBEsol+U single point, 2 runs (28 atoms, 32 k-points, spin-polarised): 11 to 23 s each on 4 vCPUs.", "PBEsol+U search for the lowest filling of the orbitals (28 atoms, 15 k-points, spin-polarised, light settings): 96 s on 4 vCPUs (Intel Xeon Platinum 8259CL).", "PBEsol+U relaxation, 2 runs (28 atoms, spin-polarised): 40 s (32 k-points, 7 steps) and 96 s (160 k-points, 2 steps) on 4 vCPUs (Intel Xeon 6975P-C).", "PBEsol+U single point with band energies, 4 runs (28 atoms, 160 k-points, spin-polarised): from 54 s (bands at 17 k-points) to 3.5 min (bands at 91 k-points) on 4 vCPUs (Intel Xeon), summing to 9.3 min.", "PBEsol+U DFPT permittivity and Born charges with their ground state (28 atoms, 32 k-points, 144-point k-mesh for the field's response in a reduced basis, spin-polarised): 2.9 min on one H100 GPU.", "phono3py and FourPhonon, phonon Boltzmann transport with three-phonon scattering and randomly sampled four-phonon processes, after a fit of force constants to given forces (14 atoms, 729 three-phonon q-points): 6.3 min on 16 vCPUs (AMD EPYC).", "Together these used 153 vCPU-hours and 6.2 min of an H100."]}}